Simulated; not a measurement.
{"formula": "C14H14N2O2S", "space_group": "P-1", "property": "band gap", "method": {"name": "HSE06, without phonons or spin–orbit coupling, but for the values that name the coupling", "program": "dft", "known_error": ""}, "notes": ["Coordinates of k are in the reciprocal axes of the conventional cell."], "structure": {"cell": {"a": 6.415, "b": 9.468, "c": 10.622, "alpha": 78.79, "beta": 80.5, "gamma": 85.03}, "sites": [["C", "2i", 0.0016, 0.2581, 0.1602], ["C", "2i", 0.093, 0.1183, 0.1639], ["C", "2i", 0.0872, 0.3551, 0.2195], ["C", "2i", 0.1079, 0.7955, 0.4631], ["C", "2i", 0.2098, 0.6539, 0.4303], ["C", "2i", 0.2762, 0.5723, 0.8959], ["C", "2i", 0.2675, 0.0767, 0.2258], ["C", "2i", 0.2617, 0.3115, 0.2816], ["C", "2i", 0.3356, 0.7122, 0.183], ["C", "2i", 0.3554, 0.1718, 0.2858], ["C", "2i", 0.3776, 0.6891, 0.3132], ["C", "2i", 0.4189, 0.2804, 0.681], ["C", "2i", 0.4623, 0.8793, 0.6506], ["C", "2i", 0.5055, 0.7601, 0.0937], ["H", "2i", 0.0233, 0.0437, 0.1195], ["H", "2i", 0.0177, 0.4638, 0.2172], ["H", "2i", 0.0852, 0.5961, 0.4072], ["H", "2i", 0.1454, 0.9639, 0.5524], ["H", "2i", 0.178, 0.4852, 0.95], ["H", "2i", 0.1843, 0.6972, 0.1564], ["H", "2i", 0.2778, 0.5904, 0.5124], ["H", "2i", 0.3223, 0.5576, 0.7953], ["H", "2i", 0.3378, -0.0318, 0.2283], ["H", "2i", 0.328, 0.3866, 0.3273], ["H", "2i", 0.4168, 0.572, 0.9403], ["H", "2i", 0.3453, 0.2814, 0.5965], ["H", "2i", 0.3983, 0.9891, 0.6572], ["H", "2i", 0.516, 0.788, -0.0106], ["O", "2i", 0.052, 0.1474, 0.5813], ["O", "2i", 0.1689, 0.7094, 0.9018], ["N", "2i", 0.2057, 0.863, 0.5357], ["N", "2i", 0.3781, 0.8004, 0.589], ["S", "2i", 0.2829, 0.2218, 0.8324]], "relaxed_in": "r²SCAN+rVV10", "starting_structure": "a measured one from the Crystallography Open Database"}, "values": {"band_gap_eV": 3.45, "gap_type": "indirect, but nearly direct", "valence_top_at": "zone-boundary point k = (0.5, 0, 0.5)", "conduction_bottom_at": "Γ", "least_direct_gap_eV": 3.46, "least_direct_gap_at": "Γ", "band_gap_with_spin_orbit_eV": 3.45}, "ground_state": {"method": "r²SCAN+rVV10", "program": "dft", "energy_above_hull_meV_per_atom": 237, "band_gap_eV": 2.68, "magnetic_order": "none"}, "notes_on_the_results": {"notes": ["Spin–orbit coupling doesn't change the gap in r²SCAN on this structure, and so is taken not to change HSE06's.", "The remaining notes are on the crystal's structure and ground state.", "Its volume ends 8% smaller than in the measured structure from which it began. The calculation leaves out thermal and zero-point expansion."]}, "run_times": {"this_property": ["HSE06 single point with band energies (66 atoms, 18 k-points, bands at 6 k-points): 32 s on 32 vCPUs (AMD EPYC).", "r²SCAN single point, 2 runs (66 atoms): 12 s (18 k-points) and 20 s (72 k-points) on 16 vCPUs.", "r²SCAN single point with band energies, 2 runs (66 atoms, 18 k-points): 12 s (bands at 14 k-points) and 19 s (bands at 75 k-points) on 16 vCPUs (AMD EPYC).", "r²SCAN+SOC single point with band energies (66 atoms, 18 k-points, with a search for the band edges over many further k-points): 33 s on 16 vCPUs (AMD EPYC).", "Together these used 43 vCPU-minutes.", "Of these, the runs added for a study of the band edges with spin–orbit coupling (methods run: r²SCAN, r²SCAN+SOC) used 26 vCPU-minutes.", "A calculation may also rest on runs that weren't added for it."]}}